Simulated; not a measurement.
{"formula": "C24H24O2S6", "space_group": "P-1", "property": "band gap", "method": {"name": "HSE06, without phonons or spin–orbit coupling, but for the values that name the coupling", "program": "dft", "known_error": ""}, "notes": ["Coordinates of k are in the reciprocal axes of the conventional cell."], "values": {"band_gap_eV": 0.82, "gap_type": "indirect, but nearly direct", "valence_top_at": "zone-boundary point k = (0, 0.5, 0)", "conduction_bottom_at": "zone-boundary point k = (0, 0.5, 0.5)", "least_direct_gap_eV": 0.84, "least_direct_gap_at": "zone-boundary point k = (0, 0.5, 0.5)", "band_gap_with_spin_orbit_eV": 0.82}, "structure": {"cell": {"a": 6.232, "b": 8.571, "c": 11.401, "alpha": 79.26, "beta": 78.87, "gamma": 87.69}, "sites": [["C", "2i", -0.0033, 0.2277, 0.2362], ["C", "2i", 0.0079, 0.9269, 0.6995], ["C", "2i", 0.0815, 0.7835, 0.0583], ["C", "2i", 0.0895, 0.9488, 0.9906], ["C", "2i", 0.1477, 0.2144, 0.5498], ["C", "2i", 0.1958, 0.2657, 0.1573], ["C", "2i", 0.2878, 0.4664, 0.4019], ["C", "2i", 0.2907, 0.9834, 0.9108], ["C", "2i", 0.3358, 0.2947, 0.4547], ["C", "2i", 0.3475, 0.1423, 0.1599], ["C", "2i", 0.439, 0.8599, 0.9098], ["C", "2i", 0.4829, 0.54, 0.3087], ["H", "2i", -0.0009, 0.2146, 0.5121], ["H", "2i", 0.1137, 0.2702, 0.6305], ["H", "2i", 0.1416, 0.6919, 0.7548], ["H", "2i", 0.1438, 0.4708, 0.3592], ["H", "2i", 0.2292, 0.3791, 0.0971], ["H", "2i", 0.2458, 0.5352, 0.4753], ["H", "2i", 0.3266, 0.099, 0.8545], ["H", "2i", 0.3747, 0.2274, 0.3805], ["H", "2i", 0.3701, 0.4658, 0.6516], ["H", "2i", 0.4542, 0.6642, 0.272], ["H", "2i", 0.4822, 0.2901, 0.4954], ["H", "2i", 0.481, 0.5226, 0.7681], ["O", "2i", 0.064, 0.2855, 0.8656], ["S", "2i", 0.2298, 0.0101, 0.5954], ["S", "2i", 0.2366, 0.9763, 0.2636], ["S", "2i", 0.3385, 0.6875, 0.011]], "relaxed_in": "r²SCAN+rVV10", "starting_structure": "a measured one from the Crystallography Open Database"}, "ground_state": {"method": "r²SCAN+rVV10", "program": "dft", "energy_above_hull_meV_per_atom": 155, "band_gap_eV": 0.52, "magnetic_order": "none"}, "notes_on_the_results": {"notes": ["At their nearest, the two edges' k-points lie 0.29 Å⁻¹ apart.", "Spin–orbit coupling doesn't change the gap in r²SCAN on this structure, and so is taken not to change HSE06's."]}, "run_times": {"this_property": ["HSE06 single point with band energies (56 atoms, 24 k-points, bands at 5 k-points): 43 s on 32 vCPUs (AMD EPYC).", "r²SCAN single point, 2 runs (56 atoms): 7 s (20 k-points) and 17 s (72 k-points) on 16 vCPUs (AMD EPYC).", "r²SCAN single point with band energies, 2 runs (56 atoms, 48 k-points): 29 s (bands at 66 k-points) and 38 s (bands at 155 k-points) on 16 vCPUs (AMD EPYC).", "r²SCAN+SOC single point with band energies (56 atoms, 30 k-points, with a search for the band edges over many further k-points): 34 s on 16 vCPUs (AMD EPYC).", "Together these used 56 vCPU-minutes.", "Of these, the runs added for a study of the band edges with spin–orbit coupling (methods run: r²SCAN, r²SCAN+SOC) used 33 vCPU-minutes.", "A calculation may also rest on runs that weren't added for it."]}}